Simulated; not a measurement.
{"step": "CH3C(C)CH* → CH3C(C)C* + H*", "face": "Ni(111)", "about": "Part of a network of reactions for the thermal atomic layer deposition of Ni on itself. The slab was cut from the crystal at rev-vdW-DF2's lattice (a = 3.497 Å), and is 6.1 Å thick, with its lowest 50% of atoms held. It's a magnet in rev-vdW-DF2, with up to 0.7 μB on an atom, and the learned potentials that proposed its structures take no spin. In rev-vdW-DF2's tests of this slab with Cl, CO and an adatom, a finer k-mesh than the energies' moved an energy of adsorption by up to 0.01 eV (0.8%), a wider cell (where the site was the same) by 0.007 eV (0.4%), and more held layers by 0.01 eV (0.6%), where the percentages are of those energies' mean size. r²SCAN+rVV10 makes the clean slab a stronger magnet than rev-vdW-DF2 does (0.81 μB an atom against 0.65), and can stand apart on it: counted from CH₄ and H₂, it puts a C atom 0.48 eV higher, against at most 0.13 on the pure metals without spin.", "method": "Plane-wave PAW DFT in our DFT code. rev-vdW-DF2 made the structures and vibrations, from starts that learned potentials proposed, and r²SCAN+rVV10, optB88-vdW and RPBE are single points on those structures. optB88-vdW is close kin to rev-vdW-DF2, so their agreement shows little, and RPBE has no dispersion, so it binds large fragments too weakly. A star marks what is adsorbed. Each fragment is alone in its cell on a clean face, where a film that grows is crowded and rough. Energies are electronic, with no zero-point energy unless they say so. The slab is Ni64, with its lowest 32 atoms held, in a cell of 0.85 nm² by 22.5 Å, with a dipole correction. Its k-mesh is 2×2 shifted for structures and 3×3 shifted for energies, which are extrapolated from a Gaussian smearing of 0.2 eV. Each energy had a search for lower electronic states. rev-vdW-DF2's also tested for a magnet, and the other methods have spin only where it found one. Wavenumbers are with the slab held still, so by the reduced mass the stretch of a bond to one of its atoms is too low, by up to about half where that atom is much the lighter. Reactants and products are each at their lowest found, and apart, from runs that aren't among those timed here. Atoms count as bonded within 1.22 times the sum of their covalent radii plus 0.1 Å, and hollows of different stacking aren't told apart.", "search": "The learned potential PET-MAD began 18 scans and 40 guesses with the bonds half made, and refined the lowest, which it also tried at 24 other places. Another learned potential climbed from 32 copies of the lowest tops. DFT tried 2 of the lowest paths, and a lower one may exist. Moves between sites and conformers are taken to be faster than the step. One calculator jumped between all these structures, which is the likely cause of any warning on its trajectory's energy.", "known_errors": ["Against 15 barriers of small molecules on Ru, Rh, Ir and NiAl, derived from measurements (three are those of functionals that match molecular beams, one of them RPBE), the mean absolute error was 0.41 eV (46% of the mean size) in rev-vdW-DF2, 0.50 (55%) in r²SCAN+rVV10, 0.35 (39%) in optB88-vdW and 0.16 (18%) in RPBE. On average rev-vdW-DF2 put the 7 from the gas 0.56 eV (77%) too low, the 5 splittings on the surface 0.29 eV (31%) too low and the 3 recombinations 0.28 eV (22%) too high. In rev-vdW-DF2, 29 differences between them of over 0.2 eV (0.87 on average) were 58% off, and 86% had the right sign. So rev-vdW-DF2 missed our pass mark (0.2 eV and 25%, with differences under 50% off and 85% right in sign). RPBE met it. Trends between faces are barely tested. No measured case had a halogen, a precursor or a large ligand, or was on Mo or a silicide.", "A random 162 steps were searched again on PET-MAD alone, about three times as hard and from another seed. In rev-vdW-DF2 its top was over 0.1 eV lower (about 14% of a typical barrier) in 24, and that much higher in 11. Only 10 of the lower ones were converged saddles that lead to the products, and those were at most 0.5 eV lower.", "As a test of the program alone, VASP made r²SCAN+rVV10 single points on the same structures for 1099 steps of smaller fragments without spin. Its barriers differed from our DFT code's by a mean 0.004 eV (0.6% of their mean size), and by at most 0.03."], "outcome": "The top is a saddle that was converged on DFT's forces, with a negative curvature along its mode. DFT relaxations from its two sides gave the structures before and after it. Those could stop at 0.05 eV/Å, so either may be a shelf and no true minimum.", "top_above_the_reactants_eV": {"rev-vdW-DF2": 0.75, "r²SCAN+rVV10": 0.79, "optB88-vdW": 0.8, "RPBE": 0.84, "range": "0.09 eV, 11% of their mean size (0.05 eV without RPBE)"}, "reaction_energy_eV": {"rev-vdW-DF2": 0.1, "r²SCAN+rVV10": 0.1, "optB88-vdW": 0.15, "RPBE": 0.17, "range": "0.07 eV, 54% of their mean size (0.05 eV without RPBE)", "signs": "agree"}, "rates": {"about": "By transition-state theory, at kT/h over the highest in free energy of the top and the two sides, with no tunnelling, diffusion or count of equivalent paths. Where two fragments meet, a constant is per site, and is to be multiplied by both coverages. The adsorbate's atoms vibrate harmonically on a rigid slab, with imaginary modes and those under 50 cm⁻¹ raised to that, which understates the entropy of what is loosely bound.", "°C": [200, 300, 400], "forward": {"rev-vdW-DF2_zero_point_change_to_the_top_eV": -0.13, "rev-vdW-DF2_prefactor_over_the_top_at_300_°C_per_s": "8.6e+12", "log10_rate_constant_per_s": {"rev-vdW-DF2": [6.3, 7.5, 8.4], "r²SCAN+rVV10": [5.9, 7.1, 8.1], "optB88-vdW": [5.7, 7.0, 8.0], "RPBE": [5.3, 6.7, 7.7], "range": [1.0, 0.8, 0.7], "range_without_RPBE": [0.6, 0.5, 0.4]}}, "backward": {"rev-vdW-DF2_zero_point_change_to_the_top_eV": -0.04, "rev-vdW-DF2_prefactor_over_the_top_at_300_°C_per_s": "1.4e+13", "log10_rate_constant_per_s": {"rev-vdW-DF2": [6.5, 7.7, 8.6], "r²SCAN+rVV10": [6.1, 7.4, 8.3], "optB88-vdW": [6.4, 7.7, 8.6], "RPBE": [6.2, 7.5, 8.4], "range": [0.4, 0.3, 0.3], "range_without_RPBE": [0.4, 0.3, 0.3]}}}, "in_rev-vdW-DF2": {"apart": {"CH3C(C)CH*": "C to 3 Ni (×2); C to 1 Ni", "CH3C(C)C*": "C to 3 Ni (×2); C to 1 Ni", "H*": "H to 3 Ni"}, "along_the_path": {"before": {"eV_against_the_top_on_the_structures_mesh": -0.75, "parting_C3–H4_Å": 1.11, "bonded": "C to 3 Ni (×2); C to 1 Ni"}, "top": {"eV_against_the_top_on_the_structures_mesh": 0.0, "parting_C3–H4_Å": 1.79, "bonded": "C to 3 Ni (×2); C to 1 Ni; H to 1 Ni"}, "after": {"eV_against_the_top_on_the_structures_mesh": -0.67, "parting_C3–H4_Å": 3.06, "bonded": "C to 3 Ni (×2); C to 1 Ni; H to 3 Ni"}}, "at_the_top": {"bonds_to_the_slab_Å": {"C1–Ni(s)": [1.83, 1.87, 1.93], "C2–Ni(s)": [2.08], "C3–Ni(s)": [1.84, 1.85, 1.95], "H4–Ni(s)": [1.49]}, "own_bonds_Å": {"C1–C2": 1.44, "C2–C3": 1.43, "C2–C5": 1.5, "C5–H6": 1.1, "C5–H7": 1.1, "C5–H8": 1.1}, "bader_charge_e": -0.77, "bader_charges_e": {"C1": -0.43, "C2": -0.02, "C3": -0.39, "H4": -0.05, "C5": 0.04, "H6": 0.03, "H7": 0.03, "H8": 0.03}, "work_function_eV": {"clean": 5.33, "with_it": 4.71}, "d_band_centre_of_the_bonded_atoms_when_clean_eV": -1.46, "moment_of_the_cell_μB": {"clean": 41.45, "with_it": 38.88}, "largest_move_of_a_slab_atom_Å": 0.21, "wavenumbers_cm-1": "717i 113 140 175 276 325 346 407 444 524 590 615 879 962 999 1176 1318 1346 1419 1422 1861 2939 2999 3027", "structure_Å": "C1 0.00 0.00 1.24; C2 0.22 -1.21 1.98; C3 1.14 -2.01 1.23; H4 1.00 -3.74 1.67; C5 -0.55 -1.63 3.19; H6 -1.52 -1.12 3.23; H7 0.01 -1.36 4.10; H8 -0.71 -2.72 3.20; Ni(s) -0.22 -1.43 -0.04; Ni(s) -1.33 0.78 0.18; Ni(s) 1.15 0.81 0.07; Ni(s) 1.15 -3.55 0.20; Ni(s) 2.41 -1.38 0.05"}}, "run_times": ["a search for a fragment's poses with the learned potential PET-MAD (72 atoms): 619 s on 16 vCPUs (Intel Xeon).", "a search for a step's saddles with the learned potential PET-MAD (72 atoms): 551 s on 16 vCPUs (AMD EPYC).", "rev-vdW-DF2 search for a saddle and its ends in our DFT code, with the learned potential PET-MAD choosing the steps (72 atoms): 1,227 s on 16 vCPUs (AMD EPYC).", "rev-vdW-DF2 relaxation of a slab in our DFT code (64 atoms): 78 s on 16 vCPUs (AMD EPYC).", "rev-vdW-DF2 single point on a slab in our DFT code, with a search for lower electronic states, 3 runs (64 to 72 atoms): 145 to 180 s each on 16 vCPUs (AMD EPYC, Intel Xeon).", "r²SCAN+rVV10 single point on a slab in our DFT code, with a search for lower electronic states, 2 runs (64 to 72 atoms): 550 to 1,411 s each on 16 vCPUs (Intel Xeon).", "optB88-vdW single point on a slab in our DFT code, with a search for lower electronic states, 2 runs (64 to 72 atoms): 158 to 311 s each on 16 vCPUs (AMD EPYC, Intel Xeon).", "RPBE single point on a slab in our DFT code, with a search for lower electronic states, 2 runs (64 to 72 atoms): 194 to 316 s each on 16 vCPUs (Intel Xeon).", "searches for saddles and their ends with a learned potential, and not DFT (72 atoms): 17 s on one shared H100.", "rev-vdW-DF2 force constants of an adsorbate by finite differences in our DFT code, 2 runs (72 atoms): 512 to 531 s each on 16 vCPUs (AMD EPYC, Intel Xeon)."]}